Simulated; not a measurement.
{"step": "Al(C2H5)(dmap)* → Al(C2H5)* + dmap*", "abbreviations": {"dmap": "1-dimethylamino-2-propoxide, C5H12NO"}, "face": "Ni₂Al₃(10-11)", "about": "Part of a network of reactions for the thermal atomic layer deposition of Ni2Al3 on itself. The slab was cut from the crystal at rev-vdW-DF2's lattice (a = 4.023, c = 4.895 Å), and is 8.5 Å thick, with its lowest 56% of atoms held and Al outermost. In rev-vdW-DF2 it had the lowest surface energy of 27 endings of 9 low-index faces that aren't polar, each in its smallest cell, at chemical potentials midway between those of the film's equilibria with its two neighbouring solids. In rev-vdW-DF2's tests of this slab with Cl, CO and an adatom, a finer k-mesh than the energies' moved an energy of adsorption by up to 0.01 eV (0.9%), a wider cell (where the site was the same) by 0.01 eV (0.9%), and more held layers by 0.04 eV (2.9%), where the percentages are of those energies' mean size.", "method": "Plane-wave PAW DFT in our DFT code. rev-vdW-DF2 made the structures and vibrations, from starts that learned potentials proposed, and r²SCAN+rVV10, optB88-vdW and RPBE are single points on those structures. optB88-vdW is close kin to rev-vdW-DF2, so their agreement shows little, and RPBE has no dispersion, so it binds large fragments too weakly. A star marks what is adsorbed. Each fragment is alone in its cell on a clean face, where a film that grows is crowded and rough. Energies are electronic, with no zero-point energy unless they say so. The slab is Al96Ni48, with its lowest 80 atoms held, in a cell of 1.93 nm² by 27.5 Å, with a dipole correction. Its k-mesh is 2×2 shifted for structures and 3×3 for energies, which are extrapolated from a Gaussian smearing of 0.2 eV. Each energy had a search for lower electronic states. rev-vdW-DF2's also tested for a magnet, and the other methods have spin only where it found one. Wavenumbers are with the slab held still, so by the reduced mass the stretch of a bond to one of its atoms is too low, by up to about half where that atom is much the lighter. Reactants and products are each at their lowest found, and apart, from runs that aren't among those timed here. Atoms count as bonded within 1.22 times the sum of their covalent radii plus 0.1 Å, and hollows of different stacking aren't told apart.", "search": "The learned potential PET-MAD began 32 scans, and refined the lowest. Another learned potential climbed from 32 copies of the lowest tops. DFT tried 4 of the lowest paths, and a lower one may exist. Moves between sites and conformers are taken to be faster than the step. One calculator jumped between all these structures, which is the likely cause of any warning on its trajectory's energy.", "known_errors": ["Against 15 barriers of small molecules on Ru, Rh, Ir and NiAl, derived from measurements (three are those of functionals that match molecular beams, one of them RPBE), the mean absolute error was 0.41 eV (46% of the mean size) in rev-vdW-DF2, 0.50 (55%) in r²SCAN+rVV10, 0.35 (39%) in optB88-vdW and 0.16 (18%) in RPBE. On average rev-vdW-DF2 put the 7 from the gas 0.56 eV (77%) too low, the 5 splittings on the surface 0.29 eV (31%) too low and the 3 recombinations 0.28 eV (22%) too high. In rev-vdW-DF2, 29 differences between them of over 0.2 eV (0.87 on average) were 58% off, and 86% had the right sign. So rev-vdW-DF2 missed our pass mark (0.2 eV and 25%, with differences under 50% off and 85% right in sign). RPBE met it. Trends between faces are barely tested. No measured case had a halogen, a precursor or a large ligand, or was on Mo or a silicide.", "In all 26 whole reactions that were checked against tabulated enthalpies (of metal halides, carbonyls and RuO₄), all four methods put the way from the gaseous precursor to the film too far uphill, by a mean 1.6 to 1.9 eV a molecule (47% to 57% of the mean size). Their spread doesn't show this error, and how it's shared among the steps is unknown.", "A random 162 steps were searched again on PET-MAD alone, about three times as hard and from another seed. In rev-vdW-DF2 its top was over 0.1 eV lower (about 14% of a typical barrier) in 24, and that much higher in 11. Only 10 of the lower ones were converged saddles that lead to the products, and those were at most 0.5 eV lower.", "As a test of the program alone, VASP made r²SCAN+rVV10 single points on the same structures for 1099 steps of smaller fragments without spin. Its barriers differed from our DFT code's by a mean 0.004 eV (0.6% of their mean size), and by at most 0.03."], "outcome": "The top is a saddle that was converged on DFT's forces, with a negative curvature along its mode. DFT relaxations from its two sides gave the structures before and after it. Those could stop at 0.05 eV/Å, so either may be a shelf and no true minimum. It's the highest point of a path of several stages, not all of which DFT followed.", "top_above_the_reactants_eV": {"rev-vdW-DF2": 0.8, "r²SCAN+rVV10": 0.93, "optB88-vdW": 0.82, "RPBE": 0.82, "range": "0.13 eV, 15% of their mean size (0.13 eV without RPBE)"}, "reaction_energy_eV": {"rev-vdW-DF2": -0.17, "r²SCAN+rVV10": -0.19, "optB88-vdW": -0.14, "RPBE": -0.28, "range": "0.14 eV, 72% of their mean size (0.05 eV without RPBE)", "signs": "agree"}, "rates": {"about": "By transition-state theory, at kT/h over the highest in free energy of the top and the two sides, with no tunnelling, diffusion or count of equivalent paths. Where two fragments meet, a constant is per site, and is to be multiplied by both coverages. The adsorbate's atoms vibrate harmonically on a rigid slab, with imaginary modes and those under 50 cm⁻¹ raised to that, which understates the entropy of what is loosely bound.", "°C": [200, 300, 400], "forward": {"rev-vdW-DF2_zero_point_change_to_the_top_eV": -0.04, "rev-vdW-DF2_prefactor_over_the_top_at_300_°C_per_s": "6.6e+12", "log10_rate_constant_per_s": {"rev-vdW-DF2": [4.7, 6.2, 7.2], "r²SCAN+rVV10": [3.3, 5.0, 6.2], "optB88-vdW": [4.5, 6.0, 7.0], "RPBE": [4.5, 6.0, 7.0], "range": [1.4, 1.2, 1.0], "range_without_RPBE": [1.4, 1.2, 1.0]}}, "backward": {"rev-vdW-DF2_zero_point_change_to_the_top_eV": -0.02, "rev-vdW-DF2_prefactor_over_the_top_at_300_°C_per_s": "4.6e+12", "log10_rate_constant_per_s": {"rev-vdW-DF2": [2.5, 4.3, 5.6], "r²SCAN+rVV10": [1.0, 3.1, 4.5], "optB88-vdW": [2.7, 4.5, 5.7], "RPBE": [1.2, 3.2, 4.6], "range": [1.7, 1.4, 1.2], "range_without_RPBE": [1.7, 1.4, 1.2]}}}, "in_rev-vdW-DF2": {"apart": {"Al(C2H5)(dmap)*": "Al to 2 Al; O to 1 Al", "Al(C2H5)*": "Al to 4 Al", "dmap*": "O to 2 Al; N to 1 Al"}, "along_the_path": {"before": {"eV_against_the_top_on_the_structures_mesh": -0.32, "parting_Al1–O15_Å": 1.92, "bonded": "Al to 3 Al; O to 1 Al"}, "top": {"eV_against_the_top_on_the_structures_mesh": 0.0, "parting_Al1–O15_Å": 2.64, "bonded": "Al to 2 Al; O to 1 Al; N to 1 Al"}, "after": {"eV_against_the_top_on_the_structures_mesh": -0.71, "parting_Al1–O15_Å": 4.15, "bonded": "Al to 4 Al; O to 1 Al; N to 1 Al"}}, "at_the_top": {"bonds_to_the_slab_Å": {"Al1–Al(s)": [2.49, 2.58], "O15–Al(s)": [1.81], "N19–Al(s)": [2.39]}, "own_bonds_Å": {"Al1–C2": 2.0, "C2–C5": 1.54, "C9–C13": 1.52, "C13–O15": 1.42, "C13–C16": 1.52, "C16–N19": 1.49, "N19–C20": 1.48, "N19–C24": 1.48}, "bader_charge_e": "not given, as its basins were doubtful", "work_function_eV": {"clean": 3.88, "with_it": 3.4}, "largest_move_of_a_slab_atom_Å": 0.41, "wavenumbers_cm-1": "128i 26 54 69 74 81 104 109 136 146 157 205 208 215 227 249 263 274 293 306 329 413 439 476 517 563 570 589 819 871 895 900 927 939 977 980 996 1053 1070 1077 1115 1150 1157 1169 1209 1213 1267 1290 1317 1351 1361 1363 1374 1392 1402 1418 1425 1429 1434 1441 1442 1446 1447 1449 2825 2890 2894 2902 2912 2916 2943 2947 2963 2969 2970 2971 2984 2996 3012 3016 3020", "structure_Å": "Al1 0.00 0.00 2.08; C2 -0.52 -0.41 3.96; H3 0.16 0.08 4.68; H4 -1.50 0.07 4.12; C5 -0.62 -1.92 4.24; H6 0.35 -2.43 4.08; H7 -1.35 -2.40 3.58; H8 -0.93 -2.13 5.28; C9 3.40 -1.08 4.10; H10 4.09 -0.83 4.92; H11 2.38 -1.18 4.50; H12 3.71 -2.04 3.67; C13 3.44 -0.01 3.01; H14 4.49 0.09 2.66; O15 2.61 -0.37 1.92; C16 2.95 1.33 3.53; H17 3.40 1.58 4.51; H18 1.86 1.25 3.68; N19 3.19 2.48 2.60; C20 4.60 2.89 2.74; H21 5.27 2.07 2.46; H22 4.79 3.76 2.08; H23 4.82 3.19 3.78; C24 2.34 3.60 3.07; H25 2.58 4.51 2.51; H26 2.52 3.79 4.15; H27 1.28 3.35 2.91; Al(s) 0.04 1.67 0.11; Al(s) 0.33 -1.26 -0.04; Al(s) 3.17 -0.72 0.23; Al(s) 2.68 2.12 0.29"}}, "notes": ["Whatever has over nine atoms other than H is in a wider cell than the rest. Each energy is taken against its own cell's clean slab."], "run_times": ["a search for a fragment's poses with the learned potential PET-MAD (171 atoms): 1,360 s on 16 vCPUs (AMD EPYC).", "a search for a step's saddles with the learned potential PET-MAD (171 atoms): 4,391 s on 16 vCPUs (AMD EPYC).", "rev-vdW-DF2 search for a saddle and its ends in our DFT code, with the learned potential PET-MAD choosing the steps, 2 runs (171 atoms): 2,710 to 4,242 s each on 16 vCPUs (AMD EPYC, Intel Xeon).", "rev-vdW-DF2 relaxation of a slab in our DFT code (144 atoms): 128 s on 16 vCPUs (Intel Xeon).", "rev-vdW-DF2 single point on a slab in our DFT code, with a search for lower electronic states, 2 runs (144 atoms): 99 to 707 s each on 16 vCPUs (AMD EPYC, Intel Xeon).", "r²SCAN+rVV10 single point on a slab in our DFT code, with a search for lower electronic states, 2 runs (144 to 171 atoms): 380 to 810 s each on 16 vCPUs (Intel Xeon).", "optB88-vdW single point on a slab in our DFT code, with a search for lower electronic states, 2 runs (144 to 171 atoms): 102 to 230 s each on 16 vCPUs (AMD EPYC, Intel Xeon).", "RPBE single point on a slab in our DFT code, with a search for lower electronic states, 2 runs (144 to 171 atoms): 76 to 116 s each on 16 vCPUs (AMD EPYC).", "searches for saddles and their ends with a learned potential, and not DFT (171 atoms): 23 s on one shared H100.", "a run of our DFT code that needed more memory (171 atoms): 342 s on 16 vCPUs (AMD EPYC).", "rev-vdW-DF2 single point on a slab in our DFT code, with a search for lower electronic states (171 atoms): 624 s on 32 vCPUs (Intel Xeon).", "rev-vdW-DF2 force constants of an adsorbate by finite differences in our DFT code, 5 runs (171 atoms): 1,214 to 3,202 s each on 16 vCPUs (AMD EPYC, Intel Xeon)."]}